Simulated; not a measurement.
{"formula": "FeGe(OH)6", "space_group": "P-1", "property": "the elastic constants, and the bulk, shear and Young's moduli", "method": {"name": "small strains, starting from the crystal as relaxed in rVV10", "program": "VASP 6.6.1", "run_in": "rVV10", "as_run": ["VASP strained the relaxed crystal, in rVV10."], "in_general": "The cell is strained slightly along each independent direction, its atoms are relaxed, and the elastic constants are read from the stresses, in the ground state's own method and magnetic order. The moduli are Hill's means for a dense polycrystal at 0 K. They say how a perfect crystal gives at first, and nothing of when it yields or breaks. Our DFT code, VASP or ABINIT gives the forces and stresses, and our own scripts fit the constants to them. Outside our DFT code they also relax the atoms, and they correct VASP's stress for its cutoff.", "caveats": ["The real crystal is in P4₂/n, with its H disordered. This is an ordered model of it."]}, "notes": ["VASP strained the relaxed crystal, in rVV10."], "values": {"bulk_modulus_in_GPa": null, "shear_modulus_in_GPa": null, "Young's_modulus_in_GPa": null}, "structure": {"cell": {"a": 7.523, "b": 7.61, "c": 7.627, "alpha": 90.16, "beta": 90.29, "gamma": 90.2}, "sites": [["Fe", "1a", 0, 0, 0], ["Fe", "1e", 0.5, 0.5, 0], ["Fe", "1f", 0.5, 0, 0.5], ["Fe", "1g", 0, 0.5, 0.5], ["Ge", "1b", 0, 0, 0.5], ["Ge", "1c", 0, 0.5, 0], ["Ge", "1d", 0.5, 0, 0], ["Ge", "1h", 0.5, 0.5, 0.5], ["O", "2i", 0.0597, 0.426, 0.7651], ["O", "2i", 0.0744, 0.0752, 0.7329], ["O", "2i", 0.0846, 0.7372, 0.938], ["O", "2i", 0.0878, 0.7643, 0.5533], ["O", "2i", 0.235, 0.0668, 0.4179], ["O", "2i", 0.2382, 0.4345, 0.077], ["O", "2i", 0.2624, 0.082, 0.0617], ["O", "2i", 0.2645, 0.4211, 0.4282], ["O", "2i", 0.4117, 0.5552, 0.7351], ["O", "2i", 0.4166, 0.9414, 0.7628], ["O", "2i", 0.4283, 0.7666, 0.0737], ["O", "2i", 0.4363, 0.7355, 0.4289], ["H", "2i", 0.067, 0.2942, 0.7583], ["H", "2i", 0.0957, 0.7398, 0.8085], ["H", "2i", 0.2003, 0.0356, 0.7418], ["H", "2i", 0.2119, 0.7607, 0.509], ["H", "2i", 0.2395, 0.0599, 0.2872], ["H", "2i", 0.2411, 0.4385, 0.2086], ["H", "2i", 0.2596, 0.214, 0.0582], ["H", "2i", 0.2609, 0.2902, 0.436], ["H", "2i", 0.2881, 0.5097, 0.7369], ["H", "2i", 0.3006, 0.7575, 0.0375], ["H", "2i", 0.4035, 0.8117, 0.7597], ["H", "2i", 0.4327, 0.7387, 0.2984]], "relaxed_in": "rVV10", "starting_structure": "one from the Crystallography Open Database (Ross et al., American Mineralogist, 1988), to which we added H by geometry"}, "notes_on_the_results": {"notes": ["Stiffness: no result. A strained cell's calculation didn't finish."]}, "run_times": {"this_calculation": ["The learned potential PET-OMat, finite-difference Hessian to precondition DFT's relaxation, 2 runs (56 atoms): 43 s each on 4 vCPUs (AMD EPYC).", "VASP, rVV10 relaxation in a fixed cell for the elastic constants, unfinished (56 atoms, 6×6×6 k-mesh, spin-polarised): 5.0 h on 32 vCPUs (AMD EPYC).", "Together these used 160 vCPU-hours."]}}